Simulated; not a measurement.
{"formula": "Cs3Re3S4I4", "space_group": "Fm-3m", "property": "spin–orbit splittings at the band edges", "method": {"name": "r²SCAN with spin–orbit coupling", "program": "dft", "known_error": "In our tests on 11 semiconductors with no atom heavier than tellurium, r²SCAN's split-off energies were typically 5% under the measured ones (in Carrier and Wei, arXiv:cond-mat/0403409), while its gaps are usually too narrow, and its spin splittings have had only one test against measurement (Sakano et al., arXiv:1205.3005)."}, "notes": ["The bands, and so the gap, were made self-consistent with spin–orbit coupling, with no atom moved.", "The crystal has an inversion, which with time reversal keeps every level twofold, so no band's spins are split.", "The remaining notes are on the crystal's structure and ground state.", "The gap in r²SCAN+rVV10 is typically 20 to 30% too narrow, by our tests.", "With spin–orbit coupling a gap in r²SCAN+rVV10 is usually too narrow, so it needn't be nearer the real one than the gap without."], "caution": "The crystal's structure or ground state is in some doubt; see the notes after the results.", "values": {"r²SCAN_gap_without_the_coupling_eV": 2.7, "r²SCAN_gap_with_the_coupling_eV": 2.39, "valence_top_at": "Γ", "conduction_bottom_at": "L", "valence_spin_splitting_meV": 0, "valence_spin_splitting_coefficient_α_eV_Å": 0, "conduction_spin_splitting_meV": 0, "conduction_spin_splitting_coefficient_α_eV_Å": 0}, "structure": {"cell": {"a": 15.795}, "sites": [["Cs", "24d", 0, 0.25, 0.25], ["Re", "24e", 0.1159, 0, 0], ["S", "32f", 0.1076, 0.1076, 0.1076], ["I", "8c", 0.25, 0.25, 0.25], ["I", "24e", 0.2928, 0, 0]], "relaxed_in": "r²SCAN+rVV10", "starting_structure": "a measured one from the Crystallography Open Database"}, "ground_state": {"method": "r²SCAN+rVV10", "program": "dft", "energy_above_hull_meV_per_atom": 0, "magnetic_order": "none"}, "notes_on_the_results": {"notes": ["Without the coupling, the valence edge at Γ is a threefold level. With it, the second pair of levels there lies under 1 meV lower than the first, and the third 216 meV lower. The closest fit to one threefold level has a split-off energy of 216 meV. That doesn't count as a value, since without the coupling another level lies only 96 meV beyond it, and may be among those pairs.", "Without the coupling, the conduction edge isn't a threefold level that lies clear of the other bands, so it gets no split-off energy.", "The remaining notes are on the crystal's structure and ground state.", "The ground state's band edges weren't searched for again with spin–orbit coupling, so its gap with that may be too wide."]}, "run_times": {"this_property": ["r²SCAN single point, 2 runs (28 atoms): 14 s (2×2×2 k-mesh) and 28 s (4×4×4 k-mesh) on 4 vCPUs (AMD EPYC).", "r²SCAN single point with band energies (28 atoms, 2×2×2 k-mesh, bands at 8 k-points): 11 s on 16 vCPUs (AMD EPYC).", "r²SCAN single point with band energies (28 atoms, 2×2×2 k-mesh, bands at 5 k-points): 19 s on 4 vCPUs (AMD EPYC).", "r²SCAN+SOC single point with band energies (28 atoms, 2×2×2 k-mesh, with a search for the band edges over many further k-points): 24 s on 16 vCPUs (AMD EPYC).", "Together these used 13 vCPU-minutes."]}}